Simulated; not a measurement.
{"formula": "YPtCuAl2", "space_group": "I4mm", "property": "orbital make-up of the electronic states", "method": {"name": "r²SCAN, with Löwdin's projections of the states", "program": "our DFT code", "known_error": "In our tests on 61 crystals, our DFT code and VASP agreed within 0.05 eV on a centre and 1 point on a share nine times in ten, but another choice of orbitals often changes a share by 10 to 60% of itself, and typically moves a centre by 0.1 eV, or by 0.3 for an early metal's d and 0.7 for a metal's p."}, "notes": ["Our DFT code projects the states on free atoms' orbitals, made orthogonal by Löwdin's method, and our own script averages over energy, so counts and shares are approximate.", "A shell's centre is the mean energy of the middle 80% of its filled states, over all its element's atoms, and its marks are the means around their 10% and 90% points. Its count includes its share of the bonds, so a formally empty shell has one too.", "Energies are from the Fermi level, and states are counted down to −12 eV, or −17 for Y 4d and Al 3p. A shell may have gaps between its marks, so its centre is a mean and needn't be a level. Weight in a distant band can pull a mark far out, and the centre too.", "Densities of states are of both spins, and are converged to about 5%, except beside narrow peaks and in dips. Those at the Fermi level are averaged over about 0.1 eV, so beside a steep edge they take in its tail.", "The rest of the states lies in shells that aren't named, such as most elements' outer s, or in no orbital, as between the atoms. Most metals' empty p shells aren't projected on, so their neighbours' counts and shares take in part of that weight.", "The d shell of Y is wide enough to take in part of the neighbours' states, so its weight in the filled states and at the Fermi level can be too high.", "These states are calculated without spin–orbit coupling, which would split Pt 5d."], "values": {"filled_shells": {"Y 4d": {"electrons_per_atom": 2.0, "centre_eV": -2.5, "lower_mark_eV": -5.9, "upper_mark_eV": -0.3}, "Pt 5d": {"electrons_per_atom": 9.1, "centre_eV": -4.0, "lower_mark_eV": -5.3, "upper_mark_eV": -2.3}, "Cu 3d": {"electrons_per_atom": 9.7, "centre_eV": -3.62, "lower_mark_eV": -4.4, "upper_mark_eV": -2.8}, "Al 3p": {"electrons_per_atom": 2.3, "centre_eV": -3.58, "lower_mark_eV": -7.4, "upper_mark_eV": -0.5}}, "states_at_the_fermi_level_per_eV_per_atom": 0.53, "mean_states_per_eV_per_atom_in_ranges_from_the_fermi_level": {"−1.5 to 0 eV": 0.48, "−0.3 to 0 eV": 0.51, "0 to 0.3 eV": 0.56, "0 to 1.5 eV": 0.41}, "shares_at_the_fermi_level_percent": {"Al 3p": 36, "Y 4d": 31, "Pt 5d": 12, "Cu 3d": 5, "the rest": 16}, "states_at_the_fermi_level_per_eV_per_atom_of_its_element": {"Y 4d": 0.82, "Pt 5d": 0.31, "Cu 3d": 0.13, "Al 3p": 0.49}}, "structure": {"cell": {"a": 4.036, "c": 10.899}, "sites": [["Y", "2a", 0, 0, 0], ["Pt", "2a", 0, 0, 0.3786], ["Cu", "2a", 0, 0, 0.6093], ["Al", "4b", 0, 0.5, 0.2419]], "relaxed_in": "r²SCAN", "starting_structure": "a calculated one from the Open Quantum Materials Database"}, "ground_state": {"method": "r²SCAN", "program": "our DFT code", "energy_above_hull_meV_per_atom": 65, "magnetic_order": "none"}, "notes_on_the_results": {"notes": ["Within 1.5 eV of the Fermi level the density of states, per eV and atom and averaged over about 0.1 eV, is highest (0.58) at +0.10 eV. Within 1.5 eV of the Fermi level it is lowest (0.17) at the upper end of that range."]}, "run_times": {"this_property": ["Our DFT code, r²SCAN single point with density of states (5 atoms, 9×9×9 k-mesh, 17×17×17 k-mesh for the density of states): 46 s on 4 vCPUs (AMD EPYC)."]}}